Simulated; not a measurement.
{"formula": "Ba5Mg2In", "space_group": "Pbam", "property": "plasma frequency and Fermi velocity", "method": {"name": "r²SCAN", "program": "The DFT code and BoltzTraP2 26.3.1", "known_error": "In our tests on 28 metals, its plasma frequencies missed the measured ones by 13% in the median and were mostly too high, most of all in the magnets Fe and FeSn, at 1.7 and 2.6 times the measured."}, "notes": ["BoltzTraP2 interpolated the bands from 592 irreducible k-points. The sums over the Fermi surface are at 300 K, without spin–orbit coupling. The plasma frequency is Drude's, unscreened. All electrons are taken to have one mean free path λ, which isn't calculated. Correlations that make electrons heavier are left out.", "These are the figures of the magnetic order that is given, and can change much with that order."], "caution": "The crystal's structure or ground state is in some doubt; see the notes after the results.", "structure": {"cell": {"a": 7.885, "b": 15.037, "c": 6.218}, "sites": [["Ba", "2a", 0, 0, 0], ["Ba", "4g", 0.1508, 0.2815, 0], ["Ba", "4h", 0.1497, 0.6021, 0.5], ["Mg", "4h", 0.1208, 0.8664, 0.5], ["In", "2c", 0, 0.5, 0]], "relaxed_in": "r²SCAN", "starting_structure": "a calculated one from the Alexandria database"}, "values": {"plasma_frequency_eV": 1.26, "rms_fermi_velocity_1e5_m_per_s": 2.25, "resistivity_times_mean_free_path_1e-16_ohm_m2": 74.1, "lowest_plasma_frequency_eV": 0.99, "highest_plasma_frequency_eV": 1.62, "resistivity_times_mean_free_path_along_best_axis_1e-16_ohm_m2": 48.8, "resistivity_times_mean_free_path_along_worst_axis_1e-16_ohm_m2": 112}, "ground_state": {"method": "r²SCAN", "program": "dft", "energy_above_hull_meV_per_atom": 50, "magnetic_order": "antiferromagnetic"}, "notes_on_the_results": {"notes": ["The plasma frequency is 1.62 eV along c, 1.10 along b and 0.99 along a, with a root mean square of 1.26. On their own k-mesh, these sums have 0.56 states per eV and atom at the Fermi level.", "The resistivity times λ is 48.8 × 10⁻¹⁶ Ω m² along c, 90.7 along b and 112 along a, with a harmonic mean of 74.1.", "The remaining notes are on the crystal's structure and ground state.", "Only some starts reach its moments, and DFT often gives such a metal moments that the real one lacks, so this one's may not be real."]}, "run_times": {"this_property": ["r²SCAN single point with band energies, 7 runs (16 atoms, 140 k-points, spin-polarised): from 87 s (bands at 35 k-points) to 3.9 min (bands at 592 k-points) on 16 vCPUs, summing to 18 min.", "BoltzTraP2, band interpolation and Boltzmann transport, 4 runs (16 atoms): from 3 s (26 bands, 35 irreducible k-points) to 5 s (26 bands, 592 irreducible k-points) on 4 vCPUs (AMD EPYC), summing to 16 s.", "Together these used 5.0 vCPU-hours."]}}